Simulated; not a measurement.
{"formula": "Ni19Ge12", "space_group": "C2", "property": "surface energy and work function", "of": {"face": "(1 0 0)", "termination": "Ni6Ge3, with Ge at 0.24 Å beneath it as cut"}, "method": {"name": "r²SCAN on a slab", "program": "dft", "known_error": "In our r²SCAN tests, work functions were 0.2 eV too low on average and up to 0.7 (37 faces of 16 crystals), and five elements' mean surface energies within 21% of measurement; compounds' are untested."}, "notes": ["The slab has no spin, so any moment that Ni would take up at the face is left out.", "The surface stress is rough: in our test on one face of a metal, it went from 0.8 to 1.9 N/m with the mesh and the thickness.", "The cut breaks 30.2 Ni–Ge (2.32 to 2.84 Å) and 12.1 Ni–Ni (2.54 to 2.65 Å) bonds per nm², for the two new faces together.", "The slab is bare and stoichiometric. A learned potential (PET-OMat) chose its cut and starting positions, from which r²SCAN relaxed it. A reconstruction may have been missed, and no other thickness was tried."], "values": {"surface_energy_J_per_m2": 1.51, "work_function_eV": 4.9, "tensile_surface_stress_averaged_over_directions_N_per_m": 2.4, "outer_atoms_move_out_from_slab_middle_A": {"Ni": {"least": -0.34, "greatest": 0.04}, "Ge": {"least": 0.0, "greatest": 0.19}}}, "structure": {"cell": {"a": 11.53, "b": 6.644, "c": 9.98, "beta": 90.02}, "sites": [["Ni", "2a", 0, 0, 0], ["Ni", "4c", -0.0007, 0.3291, 0.2417], ["Ni", "4c", 0.0046, 0.67, 0.626], ["Ni", "4c", 0.0126, 0.6636, 0.8773], ["Ni", "4c", 0.1591, 0.1526, 0.6257], ["Ni", "4c", 0.1602, 0.161, 0.374], ["Ni", "4c", 0.1658, 0.8267, 0.2478], ["Ni", "4c", 0.1702, 0.4976, 0.4995], ["Ni", "4c", 0.172, 0.1479, 0.8768], ["Ni", "4c", 0.1778, 0.1732, 0.1238], ["Ge", "2a", 0, 0.35, 0], ["Ge", "2b", 0, 0.3075, 0.5], ["Ge", "4c", 0.0154, 0.9795, 0.7524], ["Ge", "4c", 0.1492, 0.8449, 0.4979], ["Ge", "4c", 0.1683, 0.5241, 0.7478], ["Ge", "4c", 0.1754, 0.8233, 0.0041], ["Ge", "4c", 0.1817, 0.4791, 0.2518]], "relaxed_in": "r²SCAN", "starting_structure": "a calculated one from the Materials Project", "slab": {"atoms": 62, "thickness_A": 11.5, "surface_cell": {"a": 6.64, "b": 9.98, "gamma": 90.0}}}, "ground_state": {"method": "r²SCAN", "program": "dft", "energy_above_hull_meV_per_atom": 1, "magnetic_order": "none"}, "run_times": {"this_property": ["The learned potential PET-OMat, first guess at the structure, which DFT may not use (31 atoms): 9 s on 4 vCPUs (Intel Xeon).", "The learned potential PET-OMat, screening and relaxations of candidate slabs, 3 runs (at most 112 atoms): from 39 s (1 face) to 4.0 min (11 faces) on 16 vCPUs (AMD EPYC), summing to 5.5 min.", "r²SCAN relaxation in a fixed cell (62 atoms, 24 k-points, cell with vacuum, 6 steps): 4.2 min on 16 vCPUs (AMD EPYC).", "r²SCAN relaxation in a fixed cell (62 atoms, 24 k-points, cell with vacuum, 5 steps): 8 s on one H100 GPU.", "r²SCAN single point (62 atoms, 54 k-points, cell with vacuum): 5.7 min on 16 vCPUs (Intel Xeon).", "r²SCAN single point, 3 runs: from 8 s (62 atoms, 54 k-points, cell with vacuum) to 10 s (31 atoms, 648 k-points) on one H100 GPU, summing to 27 s.", "r²SCAN relaxation in a fixed cell, 3 runs (62 atoms, cell with vacuum): from 2.4 min (24 k-points, 4 steps) to 3.6 min (36 k-points, 5 steps) on 16 vCPUs (AMD EPYC), summing to 9.2 min.", "r²SCAN single point, 4 runs: from 1.9 min (31 atoms, 567 k-points) to 4.5 min (62 atoms, 81 k-points, cell with vacuum) on 16 vCPUs (AMD EPYC), summing to 12 min.", "Together these used 9.8 vCPU-hours and 35 s of an H100.", "These runs were for 5 cuts of its faces together."]}}